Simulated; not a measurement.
{"formula": "ZnSiO3", "space_group": "R-3", "property": "band gap", "method": {"name": "HSE06, without phonons or spin–orbit coupling, but for the values that name the coupling", "program": "dft"}, "notes": ["HSE06's band edges were sought on its k-mesh, at points where the ground state's bands lie at or near their edges, and where its own levels pointed to a narrower gap. So a place that symmetry doesn't fix is usually taken from those bands, and is only rough.", "Coordinates of k are in the reciprocal axes of the conventional cell."], "values": {"band_gap_eV": 5.96, "gap_type": "indirect", "valence_top_at": "near k = (0.17, 0.07, 0.17)", "conduction_bottom_at": "Γ", "least_direct_gap_eV": 6.18, "least_direct_gap_at": "near k = (0.04, 0.01, 0.05)", "band_gap_with_spin_orbit_eV": 5.96}, "structure": {"cell": {"a": 4.748, "c": 13.776}, "sites": [["Zn", "6c", 0, 0, 0.132], ["Si", "6c", 0, 0, 0.3397], ["O", "18f", 0.0091, 0.3815, 0.9281]], "relaxed_in": "r²SCAN", "starting_structure": "a calculated one from the Open Quantum Materials Database"}, "ground_state": {"method": "r²SCAN", "program": "dft", "energy_above_hull_meV_per_atom": 115, "band_gap_eV": 4.72, "magnetic_order": "none"}, "notes_on_the_results": {"notes": ["Spin–orbit coupling doesn't change the gap in r²SCAN on this structure, and so is taken not to change HSE06's.", "The remaining notes are on the crystal's structure and ground state.", "Another structure of this formula, a measured one (COD 2106565) in space group C2/c, lies 88 meV per atom below the crystal."], "on_the_method": {"known_error": "In our tests on crystals other than halides to which it gave 4 to 6 eV, HSE06 missed 14 measured band gaps by 0.4 eV on average, nearly always too narrow, and 28 edges of absorption by as much, either way."}}, "run_times": {"this_property": ["HSE06 single point with band energies (10 atoms, 4×4×4 k-mesh, bands at 2 k-points): 8 s on 16 vCPUs (AMD EPYC).", "r²SCAN+SOC single point with band energies (10 atoms, 100 k-points, with a search for the band edges): 56 s on 16 vCPUs (Intel Xeon).", "Together these used 17 vCPU-minutes.", "Of these, the runs added for a study of the band edges with spin–orbit coupling used 15 vCPU-minutes."]}}